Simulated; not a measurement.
{"formula": "RbNaIrCl6", "space_group": "P312", "property": "orbital make-up of the electronic states", "method": {"name": "r²SCAN+rVV10, with Löwdin's projections of the states", "program": "our DFT code", "known_error": "In our tests on 61 crystals, our DFT code and VASP agreed within 0.05 eV on a centre and 1 point on a share nine times in ten, but another choice of orbitals often changes a share by 10 to 60% of itself, and typically moves a centre by 0.1 eV, or by 0.3 for an early metal's d and 0.7 for a metal's p."}, "notes": ["Our DFT code projects the states on free atoms' orbitals, made orthogonal by Löwdin's method, and our own script averages over energy, so counts and shares are approximate.", "A shell's centre is the mean energy of the middle 80% of its filled states, over all its element's atoms, and its marks are the means around their 10% and 90% points. Its count includes its share of the bonds, so a formally empty shell has one too.", "Energies are from the valence-band top, and states are counted down to −12 eV, or −17 for Rb 4p and Cl 3p. A shell may have gaps between its marks, so its centre is a mean and needn't be a level. Weight in a distant band can pull a mark far out, and the centre too.", "The shares of the highest filled and the lowest empty state are means over any states that are degenerate with them. Those within 0.3 eV can differ, since a flatter band nearby can outweigh that state.", "The rest of the states lies in shells that aren't named, such as most elements' outer s, or in no orbital, as between the atoms. Most metals' empty p shells aren't projected on, so their neighbours' counts and shares take in part of that weight.", "These states are calculated without spin–orbit coupling, which would split Ir 5d and Rb 4p.", "The remaining notes are on the crystal's structure and ground state.", "Without a U, the gap in r²SCAN+rVV10 of a compound with moments on an open d shell can be several times too narrow.", "The magnetic orders were compared without spin–orbit coupling, which is strong on Ir, and can change which is lowest.", "r²SCAN+rVV10 can choose the wrong magnetic order, or give one to a crystal that really has none."], "structure": {"cell": {"a": 6.722, "c": 6.854}, "sites": [["Rb", "1a", 0, 0, 0], ["Na", "1d", "1/3", "2/3", 0.5], ["Ir", "1f", "2/3", "1/3", 0.5], ["Cl", "6l", 0.387, 0.0473, 0.6961]], "relaxed_in": "r²SCAN+rVV10", "starting_structure": "a calculated one from the Alexandria database"}, "values": {"filled_shells": {"Rb 4p": {"electrons_per_atom": 6.0, "centre_eV": -9.45, "lower_mark_eV": -9.5, "upper_mark_eV": -9.4}, "Ir 5d": {"electrons_per_atom": 7.0, "centre_eV": -3.05, "lower_mark_eV": -5.0, "upper_mark_eV": -0.1}, "Cl 3p": {"electrons_per_atom": 5.5, "centre_eV": -2.38, "lower_mark_eV": -4.7, "upper_mark_eV": -0.9}}, "shares_within_0.3_eV_of_the_valence_band_top_percent": {"Ir 5d": 53, "Cl 3p": 45, "the rest": 2}, "shares_within_0.3_eV_of_the_conduction_band_bottom_percent": {"Ir 5d": 61, "Cl 3p": 38, "the rest": 2}, "shares_of_the_highest_filled_state_percent": {"Ir 5d": 52, "Cl 3p": 47, "the rest": 1}, "shares_of_the_lowest_empty_state_percent": {"Ir 5d": 62, "Cl 3p": 35, "the rest": 3}}, "ground_state": {"method": "r²SCAN+rVV10", "program": "our DFT code", "energy_above_hull_meV_per_atom": 82, "magnetic_order": "antiferromagnetic"}, "notes_on_the_results": {"notes": ["The highest energy at which Rb 4p holds most of the states is −9.39 eV, and the next band begins 4.05 eV above that.", "The remaining notes are on the crystal's structure and ground state.", "Spin–orbit coupling takes the ground state's largest spin moment from 0.55 to 0.29 μB."]}, "run_times": {"this_property": ["Our DFT code, r²SCAN+rVV10 single point with density of states (18 atoms, 5×5×5 k-mesh, 10×10×10 k-mesh for the density of states, spin-polarised): 5.7 min on 16 vCPUs (Intel Xeon)."]}}